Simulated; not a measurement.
{"formula": "AgCrTiS4", "space_group": "I2_12_12_1", "property": "effective masses", "method": {"name": "r²SCAN without spin–orbit coupling or phonons, as the bare bands' conductivity masses, averaged over each edge's carriers at 300 K", "program": "The DFT code and BoltzTraP2 26.3.1", "known_error": "We have no test on magnets, whose masses depend strongly on the functional."}, "notes": ["A carrier's mass is the harmonic mean over directions.", "The distance to the next band is the least at one k-point, among the states within 0.1 eV of the edge.", "The moments are held in their order, which a real crystal may have lost at 300 K. Another order, even of nearly the same energy, can halve or double a heavy mass.", "The remaining notes are on the crystal's structure and ground state.", "r²SCAN can choose the wrong magnetic order, or give one to a crystal that really has none."], "caution": "Some of these results are doubtful; see the notes after them.", "values": {"electron_mass_mₑ": 0.55, "electron_masses_by_direction_mₑ": {"along a": 0.36, "along b": 0.46, "along c": 1.9}, "electron_density_of_states_mass_mₑ": 0.54, "effective_density_of_conduction_states_at_300_K_per_cm3": 1e+19, "distance_to_the_next_conduction_band_of_its_spin_eV": 0.07, "hole_mass_mₑ": 0.43, "hole_masses_by_direction_mₑ": {"along a": 0.22, "along c": 0.51, "along b": 1.6}, "hole_density_of_states_mass_mₑ": 0.54, "effective_density_of_valence_states_at_300_K_per_cm3": 9.9e+18, "distance_to_the_next_valence_band_of_its_spin_eV": 0.09}, "structure": {"cell": {"a": 7.219, "b": 7.321, "c": 10.19}, "sites": [["Ag", "4c", 0, 0.25, 0.1274], ["Cr", "4a", 0.4984, 0, 0.25], ["Ti", "4b", 0.25, 0.7665, 0], ["S", "8d", 0.0031, 0.4764, 0.5114], ["S", "8d", 0.2201, 0.2516, 0.7376]], "relaxed_in": "r²SCAN", "starting_structure": "a calculated one from the Materials Project"}, "ground_state": {"method": "r²SCAN", "program": "dft", "energy_above_hull_meV_per_atom": 4, "magnetic_order": "antiferromagnetic"}, "notes_on_the_results": {"notes": ["The gap of these bands, 0.19 eV, is well under HSE06's, 0.68, but HSE06 can overstate the gaps of such compounds, so either may be the nearer.", "The real crystal may be a metal, without these band edges.", "The magnetic cell is twice as large as the crystal's primitive cell. That folds the bands, so the next band can be the same one, brought from another wavevector.", "The remaining notes are on the crystal's structure and ground state.", "Calculated moments can open a gap as narrow as this crystal's in one that is really a metal, as r²SCAN's do in TaSe₂, though a real gap may also be wider."]}, "run_times": {"this_property": ["r²SCAN single point with band energies, 6 runs (28 atoms, 72 k-points, spin-polarised): from 63 s (bands at 26 k-points) to 4.4 min (bands at 320 k-points) on 16 vCPUs (AMD EPYC), summing to 18 min.", "BoltzTraP2, band interpolation and Boltzmann transport (28 atoms, 14 bands, 412 irreducible k-points): 10 s on 4 vCPUs (Intel Xeon).", "Together these used 4.7 vCPU-hours."]}}